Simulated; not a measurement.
{"formula": "HfFeGe", "space_group": "Pnma", "property": "magnetic ordering temperature, exchange couplings and magnons", "method": {"name": "r²SCAN linear response, with a classical Monte Carlo", "program": "The DFT code and UppASD 6.0.2"}, "notes": ["These values belong to the calculated collinear order, which may well not be the real one, and another order would have others.", "The spins are turned slightly, with all the electrons free to relax, and the energy is mapped on E = −Σ J e·e over pairs of unit vectors, so a positive J favours parallel spins.", "The Curie–Weiss temperature is much rougher than an ordering temperature, and can have the wrong sign where couplings compete.", "A coupling's neighbours are the number of such pairs that an atom of its first site has, on average.", "The values leave out spin–orbit coupling.", "The remaining notes are on the crystal's structure and ground state.", "r²SCAN can give a metal moments that are too large, or that the real one lacks, and can choose the wrong order."], "values": {"curie_temperature_K": 657, "mean_field_temperature_K": 943, "curie_weiss_temperature_K": 943, "model_keeps_the_order": true, "magnon_bandwidth_meV": 390, "spin_wave_stiffness_meV_Å2": 624, "exchange_stiffness_pJ_per_m": 11, "mean_spins_with_what_they_induce_μB": {"Fe": 2.06}, "chief_couplings": [{"pair": "Fe–Fe", "distance_Å": 2.65, "neighbours": 2, "J_meV": 70.1}, {"pair": "Fe–Fe", "distance_Å": 3.69, "neighbours": 2, "J_meV": 13.3}, {"pair": "Fe–Fe", "distance_Å": 4.58, "neighbours": 4, "J_meV": 8.4}, {"pair": "Fe–Fe", "distance_Å": 5.34, "neighbours": 2, "J_meV": 8.1}, {"pair": "Fe–Fe", "distance_Å": 5.78, "neighbours": 4, "J_meV": 1.7}, {"pair": "Fe–Fe", "distance_Å": 5.78, "neighbours": 2, "J_meV": -1.0}, {"pair": "Fe–Fe", "distance_Å": 5.85, "neighbours": 2, "J_meV": 2.7}]}, "structure": {"cell": {"a": 6.61, "b": 3.69, "c": 7.728}, "sites": [["Hf", "4c", -0.042, 0.25, 0.176], ["Fe", "4c", 0.3731, 0.25, 0.9428], ["Ge", "4c", 0.2454, 0.25, 0.6305]], "relaxed_in": "r²SCAN", "starting_structure": "a calculated one from the Alexandria database"}, "ground_state": {"method": "r²SCAN", "program": "dft", "energy_above_hull_meV_per_atom": 0, "magnetic_order": "ferromagnetic"}, "notes_on_the_results": {"notes": ["In this calculation it is a metal. The moment on Hf (0.24 μB) counts as induced, and not as a spin. Induced moments are by Hirshfeld's partitioning.", "All of one atom's couplings add up to: Fe +244 meV. The model fades them out between 12 and 24 Å, and each sum is of the faded ones, though the chief couplings are given whole.", "In the model this order is stable against every small turn, so no spiral, canting or other order lies lower.", "The magnons are from linear spin-wave theory without anisotropy. Their stiffness is the geometric mean of three principal values that run from 460 to 860 meV Å². The higher magnons would be broadened by the electrons' spin flips.", "The response is on a k-mesh of 500 points, with a smearing of 0.1 eV.", "A metal's distant couplings converge slowly. In our test on 142 metals of up to 16 atoms, by the force theorem, a k-mesh 1.5 times as fine, with the couplings faded out by 36 Å, changed the mean-field temperature by a median 1%. It changed those stiffnesses and magnon speeds that we would give as values by a median 3%, and one in ten by over 14%, and it reversed the order's stability against small turns in 9 of the metals."]}, "run_times": {"this_property": ["r²SCAN single point (12 atoms, 84 k-points, spin-polarised, light settings): 35 s on 4 vCPUs (Intel Xeon).", "r²SCAN single point with exchange couplings (12 atoms, 500 k-points, spin-polarised): 13 min on 16 vCPUs (Intel Xeon).", "UppASD, classical Heisenberg Monte Carlo temperature scan with the model's ground state and spin waves (4 spins and 2,472 couplings per cell, supercells of some thousands of spins): 5.7 min on 4 vCPUs (Intel Xeon).", "Together these used 3.8 vCPU-hours."]}}